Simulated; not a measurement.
{"step": "BN* → B* + N*", "face": "Mo(110)", "about": "Part of a survey of atoms and small clusters of C, B, Si and P, some with N or O, which a precursor or co-reactant might leave in the thermal atomic layer deposition of Mo on itself. The slab was cut from the crystal at rev-vdW-DF2's lattice (a = 3.149 Å), and is 6.7 Å thick, with its lowest 50% of atoms held. In rev-vdW-DF2's tests of this slab with Cl, CO and an adatom, a finer k-mesh than the energies' moved an energy of adsorption by up to 0.03 eV (1.5%), a wider cell (where the site was the same) by 0.02 eV (0.8%), and more held layers by 0.02 eV (0.9%), where the percentages are of those energies' mean size. ", "method": "Plane-wave PAW DFT in our DFT code. rev-vdW-DF2 made the structures and vibrations, from starts that learned potentials proposed, and r²SCAN+rVV10, optB88-vdW and RPBE are single points on those structures. optB88-vdW is close kin to rev-vdW-DF2, so their agreement shows little, and RPBE has no dispersion, so it binds large fragments too weakly. A star marks what is adsorbed. Each fragment is alone in its cell on a clean face, where a film that grows is crowded and rough. Energies are electronic, with no zero-point energy unless they say so. The slab is Mo64, with its lowest 32 atoms held, in a cell of 1.12 nm² by 22.5 Å, with a dipole correction. Its k-mesh is 2×2 shifted for structures and 3×3 for energies, which are extrapolated from a Gaussian smearing of 0.2 eV. Each energy had a search for lower electronic states. rev-vdW-DF2's also tested for a magnet, and the other methods have spin only where it found one. Wavenumbers are with the slab held still, so by the reduced mass the stretch of a bond to one of its atoms is too low, by up to about half where that atom is much the lighter. Reactants and products are each at their lowest found, and apart, from runs that aren't among those timed here. Atoms count as bonded within 1.22 times the sum of their covalent radii plus 0.1 Å, and hollows of different stacking aren't told apart.", "search": "The learned potential PET-MAD began 18 scans and 40 guesses with the bonds half made, and refined the lowest, which it also tried at 24 other places. Another learned potential climbed from 32 copies of the lowest tops. DFT tried 1 of the lowest paths, and a lower one may exist. Moves between sites and conformers are taken to be faster than the step. One calculator jumped between all these structures, which is the likely cause of any warning on its trajectory's energy.", "known_errors": ["Against 15 barriers of small molecules on Ru, Rh, Ir and NiAl, derived from measurements (three are those of functionals that match molecular beams, one of them RPBE), the mean absolute error was 0.41 eV (46% of the mean size) in rev-vdW-DF2, 0.50 (55%) in r²SCAN+rVV10, 0.35 (39%) in optB88-vdW and 0.16 (18%) in RPBE. On average rev-vdW-DF2 put the 7 from the gas 0.56 eV (77%) too low, the 5 splittings on the surface 0.29 eV (31%) too low and the 3 recombinations 0.28 eV (22%) too high. In rev-vdW-DF2, 29 differences between them of over 0.2 eV (0.87 on average) were 58% off, and 86% had the right sign. So rev-vdW-DF2 missed our pass mark (0.2 eV and 25%, with differences under 50% off and 85% right in sign). RPBE met it. Trends between faces are barely tested. No measured case had a halogen, a precursor or a large ligand, or was on Mo or a silicide.", "No measured case had B, Si, P, a bare cluster or a C–C scission, and the error in an energy of formation grows with each atom.", "A random 162 steps were searched again on PET-MAD alone, about three times as hard and from another seed. In rev-vdW-DF2 its top was over 0.1 eV lower (about 14% of a typical barrier) in 24, and that much higher in 11. Only 10 of the lower ones were converged saddles that lead to the products, and those were at most 0.5 eV lower.", "As a test of the program alone, VASP made r²SCAN+rVV10 single points on the same structures for 1099 steps of smaller fragments without spin. Its barriers differed from our DFT code's by a mean 0.004 eV (0.6% of their mean size), and by at most 0.03."], "outcome": "The top is a saddle that was converged on DFT's forces, with a negative curvature along its mode. DFT relaxations from its two sides gave the structures before and after it. Those could stop at 0.05 eV/Å, so either may be a shelf and no true minimum.", "top_above_the_reactants_eV": {"rev-vdW-DF2": 1.37, "r²SCAN+rVV10": 1.39, "optB88-vdW": 1.4, "RPBE": 1.31, "range": "0.09 eV, 7% of their mean size (0.03 eV without RPBE)"}, "reaction_energy_eV": {"rev-vdW-DF2": 0.49, "r²SCAN+rVV10": 0.4, "optB88-vdW": 0.49, "RPBE": 0.4, "range": "0.09 eV, 20% of their mean size (0.09 eV without RPBE)", "signs": "agree"}, "rates": {"about": "By transition-state theory, at kT/h over the highest in free energy of the top and the two sides, with no tunnelling, diffusion or count of equivalent paths. Where two fragments meet, a constant is per site, and is to be multiplied by both coverages. The adsorbate's atoms vibrate harmonically on a rigid slab, with imaginary modes and those under 50 cm⁻¹ raised to that, which understates the entropy of what is loosely bound.", "°C": [200, 300, 400], "forward": {"rev-vdW-DF2_zero_point_change_to_the_top_eV": -0.07, "rev-vdW-DF2_prefactor_over_the_top_at_300_°C_per_s": "9.9e+12", "log10_rate_constant_per_s": {"rev-vdW-DF2": [-0.9, 1.6, 3.3], "r²SCAN+rVV10": [-1.2, 1.3, 3.1], "optB88-vdW": [-1.2, 1.3, 3.1], "RPBE": [-0.3, 2.0, 3.7], "range": [0.9, 0.7, 0.6], "range_without_RPBE": [0.3, 0.3, 0.2]}}, "backward": {"rev-vdW-DF2_zero_point_change_to_the_top_eV": -0.02, "rev-vdW-DF2_prefactor_over_the_top_at_300_°C_per_s": "6.4e+12", "log10_rate_constant_per_s": {"rev-vdW-DF2": [3.7, 5.3, 6.4], "r²SCAN+rVV10": [2.5, 4.3, 5.6], "optB88-vdW": [3.4, 5.0, 6.2], "RPBE": [3.3, 5.0, 6.2], "range": [1.2, 1.0, 0.8], "range_without_RPBE": [1.2, 1.0, 0.8]}}}, "in_rev-vdW-DF2": {"apart": {"BN*": "B to 3 Mo; N to 3 Mo", "B*": "B to 4 Mo", "N*": "N to 3 Mo"}, "along_the_path": {"before": {"eV_against_the_top_on_the_structures_mesh": -0.91, "parting_B1–N2_Å": 1.42, "bonded": "B to 3 Mo; N to 3 Mo"}, "top": {"eV_against_the_top_on_the_structures_mesh": 0.0, "parting_B1–N2_Å": 2.14, "bonded": "B to 4 Mo; N to 3 Mo"}, "after": {"eV_against_the_top_on_the_structures_mesh": -0.83, "parting_B1–N2_Å": 3.39, "bonded": "B to 4 Mo; N to 3 Mo"}}, "at_the_top": {"bonds_to_the_slab_Å": {"B1–Mo(s)": [2.11, 2.12, 2.46, 2.47], "N2–Mo(s)": [1.97, 2.0, 2.13]}, "bader_charge_e": -1.59, "bader_charges_e": {"B1": -0.44, "N2": -1.15}, "work_function_eV": {"clean": 4.84, "with_it": 5.02}, "d_band_centre_of_the_bonded_atoms_when_clean_eV": -0.21, "largest_move_of_a_slab_atom_Å": 0.19, "wavenumbers_cm-1": "308i 293 412 497 502 550", "structure_Å": "B1 0.00 0.00 1.27; N2 0.44 -2.09 1.25; Mo(s) 1.82 -1.23 0.14; Mo(s) 1.00 1.36 0.02; Mo(s) -1.05 -1.28 -0.04; Mo(s) -1.75 1.29 0.12; Mo(s) 0.08 -3.72 0.15"}}, "run_times": ["a search for a fragment's poses with the learned potential PET-MAD (66 atoms): 64 s on 16 vCPUs (AMD EPYC).", "a search for a step's saddles with the learned potential PET-MAD (66 atoms): 548 s on 16 vCPUs (AMD EPYC).", "rev-vdW-DF2 search for a saddle and its ends in our DFT code, with the learned potential PET-MAD choosing the steps (66 atoms): 557 s on 16 vCPUs (Intel Xeon).", "rev-vdW-DF2 relaxation of a slab in our DFT code (64 atoms): 29 s on 16 vCPUs (AMD EPYC).", "rev-vdW-DF2 single point on a slab in our DFT code, with a search for lower electronic states, 3 runs (64 to 66 atoms): 19 to 1,038 s each on 16 vCPUs (AMD EPYC, Intel Xeon).", "r²SCAN+rVV10 single point on a slab in our DFT code, with a search for lower electronic states, 2 runs (64 to 66 atoms): 123 to 160 s each on 16 vCPUs (AMD EPYC, Intel Xeon).", "optB88-vdW single point on a slab in our DFT code, with a search for lower electronic states, 2 runs (64 to 66 atoms): 37 to 45 s each on 16 vCPUs (AMD EPYC).", "RPBE single point on a slab in our DFT code, with a search for lower electronic states, 2 runs (64 to 66 atoms): 32 to 63 s each on 16 vCPUs (AMD EPYC, Intel Xeon).", "searches for saddles and their ends with a learned potential, and not DFT (66 atoms): 19 s on one shared H100.", "rev-vdW-DF2 force constants of an adsorbate by finite differences in our DFT code (66 atoms): 144 s on 16 vCPUs (AMD EPYC)."]}